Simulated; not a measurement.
{"series": "The ions of Cu(C2Me2)X, in the gas", "what_changes": "the ligand X", "about": "These values are gathered from the members' own records, and the series may have further members that aren't given here. A pair of members is compared in the methods that have both. The methods disagree on it if two put it in opposite orders, each by more than any stated margin, and it's otherwise too close to tell if one is within that margin. Signs are counted likewise. A percentage is null where the mean size is within the margin. Agreement between methods doesn't show that they're right.", "quantities": [{"quantity": "the vertical ionisation energy, in eV", "methods_and_checks": ["Single points in PySCF, in a triple-zeta basis with diffuse functions (quadruple zeta for CCSD(T)), on ωB97X-D3(BJ) structures, with a shared spin–orbit shift and, unless the value is vertical, zero-point energy. A member may never have been made. The check that follows covers only the members that are marked as within it. On 24 measured vertical ionisation energies of transition metals' compounds (d⁰ and d¹⁰ halides and oxides, metallocenes and two carbonyls), ωB97M-V is off by a mean of 0.22 eV (2.3%), which passes the limit of 5% that was set beforehand, as do its trends."], "members": [{"member": "CuCp(C2Me2) (X = Cp)", "ωB97M-V": 7.03, "PBE0-D3(BJ)": 6.9, "r²SCAN-D4": 6.77, "B2GP-PLYP-D3(BJ)": 7.04}, {"member": "CuCl(C2Me2) (X = Cl)", "note": "The double hybrid lies 1.00 eV outside the other functionals' range for this value. Either side may be wrong, as where one determinant describes a species badly.", "ωB97M-V": 8.95, "PBE0-D3(BJ)": 8.73, "r²SCAN-D4": 8.53, "B2GP-PLYP-D3(BJ)": 9.95, "CCSD(T)": 9.25}, {"member": "Cu(acac)(C2Me2) (X = acac, acetylacetonato)", "ωB97M-V": 7.87, "PBE0-D3(BJ)": 7.65, "r²SCAN-D4": 7.43, "B2GP-PLYP-D3(BJ)": 8.02}], "agreement": {"margin": 0.05, "all methods": {"on_each_member's_sign": {"agree": 3, "disagree": 0}, "on_each_pair's_order": {"agree": 3, "disagree": 0}}, "PBE0-D3(BJ) against ωB97M-V": {"on_each_member's_sign": {"agree": 3, "disagree": 0}, "on_each_pair's_order": {"agree": 3, "disagree": 0}, "mean_difference": -0.19, "mean_absolute_difference_as_percent_of_the_mean_size": 2.4, "mean_absolute_difference_in_changes_between_members_as_percent_of_their_mean_size": 4.7}, "r²SCAN-D4 against ωB97M-V": {"on_each_member's_sign": {"agree": 3, "disagree": 0}, "on_each_pair's_order": {"agree": 3, "disagree": 0}, "mean_difference": -0.373, "mean_absolute_difference_as_percent_of_the_mean_size": 4.7, "mean_absolute_difference_in_changes_between_members_as_percent_of_their_mean_size": 9.4}, "B2GP-PLYP-D3(BJ) against ωB97M-V": {"on_each_member's_sign": {"agree": 3, "disagree": 0}, "on_each_pair's_order": {"agree": 3, "disagree": 0}, "mean_difference": 0.387, "mean_absolute_difference_as_percent_of_the_mean_size": 4.9, "mean_absolute_difference_in_changes_between_members_as_percent_of_their_mean_size": 51.6}}}, {"quantity": "the adiabatic ionisation energy, in eV", "methods_and_checks": ["Single points in PySCF, in a triple-zeta basis with diffuse functions (quadruple zeta for CCSD(T)), on ωB97X-D3(BJ) structures, with a shared spin–orbit shift and, unless the value is vertical, zero-point energy. A member may never have been made. Each ion has the lowest form that any start reached. Other isomers weren't searched for, and may lie lower. The check that follows covers only the members that are marked as within it. On 23 measured adiabatic ionisation energies of transition metals' compounds (small oxides, carbonyls, Cp compounds and three monofluorides), ωB97M-V is off by a mean of 0.22 eV (2.9%), which passes the limit of 5% that was set beforehand, as do its trends."], "members": [{"member": "CuCp(C2Me2) (X = Cp)", "ωB97M-V": 6.9, "PBE0-D3(BJ)": 6.82, "r²SCAN-D4": 6.73, "B2GP-PLYP-D3(BJ)": 6.99}, {"member": "CuCl(C2Me2) (X = Cl)", "note": "The double hybrid lies 0.97 eV outside the other functionals' range for this value. Either side may be wrong, as where one determinant describes a species badly.", "ωB97M-V": 8.89, "PBE0-D3(BJ)": 8.68, "r²SCAN-D4": 8.5, "B2GP-PLYP-D3(BJ)": 9.86, "CCSD(T)": 9.18}, {"member": "Cu(acac)(C2Me2) (X = acac, acetylacetonato)", "note": "The double hybrid lies 0.82 eV outside the other functionals' range for this value. Either side may be wrong, as where one determinant describes a species badly.", "ωB97M-V": 7.21, "PBE0-D3(BJ)": 7.06, "r²SCAN-D4": 7.03, "B2GP-PLYP-D3(BJ)": 8.03}], "agreement": {"margin": 0.05, "all methods": {"on_each_member's_sign": {"agree": 3, "disagree": 0}, "on_each_pair's_order": {"agree": 3, "disagree": 0}}, "PBE0-D3(BJ) against ωB97M-V": {"on_each_member's_sign": {"agree": 3, "disagree": 0}, "on_each_pair's_order": {"agree": 3, "disagree": 0}, "mean_difference": -0.147, "mean_absolute_difference_as_percent_of_the_mean_size": 1.9, "mean_absolute_difference_in_changes_between_members_as_percent_of_their_mean_size": 6.5}, "r²SCAN-D4 against ωB97M-V": {"on_each_member's_sign": {"agree": 3, "disagree": 0}, "on_each_pair's_order": {"agree": 3, "disagree": 0}, "mean_difference": -0.247, "mean_absolute_difference_as_percent_of_the_mean_size": 3.2, "mean_absolute_difference_in_changes_between_members_as_percent_of_their_mean_size": 11.1}, "B2GP-PLYP-D3(BJ) against ωB97M-V": {"on_each_member's_sign": {"agree": 3, "disagree": 0}, "on_each_pair's_order": {"agree": 3, "disagree": 0}, "mean_difference": 0.627, "mean_absolute_difference_as_percent_of_the_mean_size": 8.2, "mean_absolute_difference_in_changes_between_members_as_percent_of_their_mean_size": 44.2}}}, {"quantity": "the adiabatic electron affinity, in eV", "methods_and_checks": ["Single points in PySCF, in a triple-zeta basis with diffuse functions (quadruple zeta for CCSD(T)), on ωB97X-D3(BJ) structures, with a shared spin–orbit shift and, unless the value is vertical, zero-point energy. A member may never have been made. Each ion has the lowest form that any start reached. Other isomers weren't searched for, and may lie lower. The check that follows covers only the members that are marked as within it. On 36 measured adiabatic electron affinities of transition metals' compounds (mostly oxides and carbonyls, with only two halides), ωB97M-V is off by a mean of 0.20 eV (9.8%), which passes the limit of 12% that was set beforehand, as do its trends."], "members": [{"member": "CuCp(C2Me2) (X = Cp)", "note": "In ωB97M-V the anion lies above the neutral and a free electron, so it's at best metastable.", "ωB97M-V": -0.06, "PBE0-D3(BJ)": 0.06, "r²SCAN-D4": 0.07, "B2GP-PLYP-D3(BJ)": -0.12}, {"member": "CuCl(C2Me2) (X = Cl)", "ωB97M-V": 0.45, "PBE0-D3(BJ)": 0.56, "r²SCAN-D4": 0.6, "B2GP-PLYP-D3(BJ)": 0.42, "CCSD(T)": 0.5}, {"member": "Cu(acac)(C2Me2) (X = acac, acetylacetonato)", "note": "The lowest form found of Cu(acac)(C2Me2)⁻ doesn't hold its electron in ωB97M-V."}], "agreement": {"margin": 0.05, "all methods": {"on_each_member's_sign": {"agree": 1, "disagree": 1}, "on_each_pair's_order": {"agree": 1, "disagree": 0}}, "PBE0-D3(BJ) against ωB97M-V": {"on_each_member's_sign": {"agree": 1, "disagree": 1}, "on_each_pair's_order": {"agree": 1, "disagree": 0}, "mean_difference": 0.115, "mean_absolute_difference_as_percent_of_the_mean_size": 45.1, "mean_absolute_difference_in_changes_between_members_as_percent_of_their_mean_size": 2.0}, "r²SCAN-D4 against ωB97M-V": {"on_each_member's_sign": {"agree": 1, "disagree": 1}, "on_each_pair's_order": {"agree": 1, "disagree": 0}, "mean_difference": 0.14, "mean_absolute_difference_as_percent_of_the_mean_size": 54.9, "mean_absolute_difference_in_changes_between_members_as_percent_of_their_mean_size": 3.9}, "B2GP-PLYP-D3(BJ) against ωB97M-V": {"on_each_member's_sign": {"agree": 2, "disagree": 0}, "on_each_pair's_order": {"agree": 1, "disagree": 0}, "mean_difference": -0.045, "mean_absolute_difference_as_percent_of_the_mean_size": 17.6, "mean_absolute_difference_in_changes_between_members_as_percent_of_their_mean_size": 5.9}}}, {"quantity": "the peak of the total cross section for ionisation by electrons, in Å²", "methods_and_checks": ["The binary-encounter-Bethe (BEB) model, on PySCF's Hartree–Fock orbitals with its threshold moved to DFT's ionisation energy, or on G₀W₀'s levels from ωB97X-D3(BJ). Both have core potentials beyond Ne. On 1 measured peak cross section of a transition metal's compound, BEB on Hartree–Fock's levels is off by 0.30 Å² (2.0%), but that is too few to judge."], "members": [{"member": "CuCp(C2Me2) (X = Cp)", "BEB on Hartree–Fock's levels": 22.1, "BEB on G₀W₀'s levels": 26.1}, {"member": "CuCl(C2Me2) (X = Cl)", "BEB on Hartree–Fock's levels": 14.6, "BEB on G₀W₀'s levels": 16.0}, {"member": "Cu(acac)(C2Me2) (X = acac, acetylacetonato)", "BEB on Hartree–Fock's levels": 24.9, "BEB on G₀W₀'s levels": 29.7}], "agreement": {"BEB on G₀W₀'s levels against BEB on Hartree–Fock's levels": {"on_each_member's_sign": {"agree": 3, "disagree": 0}, "on_each_pair's_order": {"agree": 3, "disagree": 0}, "mean_difference": 3.4, "mean_absolute_difference_as_percent_of_the_mean_size": 16.6, "mean_absolute_difference_in_changes_between_members_as_percent_of_their_mean_size": 33.0}}}, {"quantity": "the mean static electronic polarisability, in Å³", "methods_and_checks": ["ωB97M-V without its VV10 term, in PySCF, with all electrons in x2c-TZVPPall and diffuse functions. The polarisability is the electronic part alone, from the dipole in small static fields. The check that follows covers only the members that are marked as within it. On 16 measured polarisabilities (of hydrides, halides, three metallocenes and OsO4), ωB97M-V is off by a mean of 0.31 Å³ (3.6%), which passes the limit of 6% that was set beforehand, as do its trends."], "members": [{"member": "CuCp(C2Me2) (X = Cp)", "ωB97M-V": 18.9}, {"member": "CuCl(C2Me2) (X = Cl)", "ωB97M-V": 12.7}, {"member": "Cu(acac)(C2Me2) (X = acac, acetylacetonato)", "ωB97M-V": 21.3}]}]}